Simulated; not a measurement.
{"formula": "V2WSe6", "space_group": "C2/m", "property": "band gap", "method": {"name": "HSE06, without phonons or spin–orbit coupling", "program": "dft", "known_error": "In our tests HSE06 left no gap in two magnets that are measured to have one of about 1 eV or more."}, "notes": ["The calculation keeps the crystal's symmetry, so it could miss a gap that needs orbitals or charges to order, or atoms to pair.", "The remaining notes are on the crystal's structure and ground state.", "Without a U, r²SCAN+rVV10 can turn an insulating sulfide or selenide with moments into a metal, as r²SCAN did GaV₄S₈ in our tests, though most such metals had no gap in HSE06 either.", "r²SCAN+rVV10 can give a metal moments that are too large, or that the real one lacks, and can choose the wrong order."], "caution": "The crystal's structure or ground state is in some doubt; see the notes after the results.", "values": {"band_gap_eV": 0.0}, "structure": {"cell": {"a": 16.035, "b": 3.346, "c": 7.479, "beta": 111.34}, "sites": [["V", "4i", 0.3423, 0, 0.6837], ["W", "2a", 0, 0, 0], ["Se", "4i", 0.1683, 0, 0.0822], ["Se", "4i", 0.1707, 0, 0.5734], ["Se", "4i", 0.497, 0, 0.2536]], "relaxed_in": "r²SCAN+rVV10", "starting_structure": "a calculated one from the Alexandria database"}, "ground_state": {"method": "r²SCAN+rVV10", "program": "dft", "energy_above_hull_meV_per_atom": 88, "band_gap_eV": 0.0, "band_gap_with_spin_orbit_eV": 0.0, "magnetic_order": "antiferromagnetic"}, "notes_on_the_results": {"notes": ["The bands touch, cross or nearly do, so any gap is under 0.05 eV.", "The band edges aren't followed once the gap has closed, so how far the bands overlap or have crossed is unknown.", "The remaining notes are on the crystal's structure and ground state.", "A non-collinear magnetic order, of which none was calculated, is likely to be lower."]}, "run_times": {"this_property": ["HSE06 single point with band energies, 6 runs (18 atoms, 54 k-points, spin-polarised): from 2.4 min (bands at 15 k-points) to 3.6 min (bands at 10 k-points) on 32 vCPUs (AMD EPYC), summing to 16 min.", "PBEsol+U single point, 8 runs (18 atoms, 12 k-points, spin-polarised): 11 to 44 s each on 4 vCPUs (AMD EPYC), summing to 3.5 min.", "PBEsol+U search for the lowest filling of the orbitals (18 atoms, 12 k-points, spin-polarised, light settings): 5.3 min on 4 vCPUs (AMD EPYC).", "Together these used 8.9 vCPU-hours."]}}